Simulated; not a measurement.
{"formula": "Sc2Ta4Sn3C3", "space_group": "C2/c", "property": "plasma frequency and Fermi velocity", "method": {"name": "r²SCAN", "program": "The DFT code and BoltzTraP2 26.3.1", "known_error": "In our tests on 28 metals, its plasma frequencies missed the measured ones by 13% in the median and were mostly too high, most of all in the magnets Fe and FeSn, at 1.7 and 2.6 times the measured."}, "notes": ["BoltzTraP2 interpolated the bands from 3383 irreducible k-points. The sums over the Fermi surface are at 300 K, without spin–orbit coupling. The plasma frequency is Drude's, unscreened. All electrons are taken to have one mean free path λ, which isn't calculated. Correlations that make electrons heavier are left out."], "values": {"plasma_frequency_eV": 3.55, "rms_fermi_velocity_1e5_m_per_s": 4.31, "resistivity_times_mean_free_path_1e-16_ohm_m2": 18.6, "lowest_plasma_frequency_eV": 2.23, "highest_plasma_frequency_eV": 4.07, "resistivity_times_mean_free_path_along_best_axis_1e-16_ohm_m2": 14.9, "resistivity_times_mean_free_path_along_worst_axis_1e-16_ohm_m2": 35.0}, "structure": {"cell": {"a": 9.74, "b": 5.624, "c": 14.503, "beta": 103.06}, "sites": [["Sc", "8f", 0.0483, 0.0797, 0.9082], ["Ta", "8f", 0.1101, 0.4074, 0.0805], ["Ta", "8f", 0.2277, 0.4207, 0.4195], ["Sn", "4e", 0, 0.5647, 0.25], ["Sn", "8f", 0.1763, 0.0918, 0.252], ["C", "4c", 0.25, 0.25, 0], ["C", "8f", 0.086, 0.2573, 0.5]], "relaxed_in": "r²SCAN", "starting_structure": "a calculated one from the Open Quantum Materials Database"}, "ground_state": {"method": "r²SCAN", "program": "dft", "energy_above_hull_meV_per_atom": 60, "magnetic_order": "none"}, "notes_on_the_results": {"notes": ["The plasma frequency is 4.07 eV along a, 4.04 along b and 2.23 normal to the ab plane, with a root mean square of 3.55. On their own k-mesh, these sums have 0.42 states per eV and atom at the Fermi level.", "The resistivity times λ is 14.9 × 10⁻¹⁶ Ω m² at 2° from a, 15.2 along b and 35.0 at 2° from the normal to the ab plane, with a harmonic mean of 18.6."]}, "run_times": {"this_property": ["r²SCAN single point with band energies, 13 runs (24 atoms, 120 k-points): from 22 s (bands at 61 k-points) to 3.2 min (bands at 845 k-points) on 16 vCPUs, summing to 21 min.", "BoltzTraP2, band interpolation and Boltzmann transport, 4 runs (24 atoms, 9 bands): from 3 s (164 irreducible k-points) to 7 s (1,116 irreducible k-points) on 4 vCPUs (AMD EPYC), summing to 17 s.", "BoltzTraP2, band interpolation and Boltzmann transport (24 atoms, 9 bands, 3,383 irreducible k-points): 27 s on 32 vCPUs (AMD EPYC).", "Together these used 5.8 vCPU-hours."]}}